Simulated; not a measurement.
{"formula": "BiAsO4", "space_group": "P2_1/c", "property": "point defect", "of": {"defect": "Bi vacancy"}, "method": {"name": "r²SCAN supercell at one k-point, searched from several starting structures in PBEsol, corrected for its size, and set against HSE06's band edges", "program": "VASP 6.6.1, with our DFT code for the band edges and the permittivity, and pydefect 0.10.1 for the correction", "known_error": "This sort of defect wasn't checked systematically, but donors' levels deeper than 0.1 eV were 0.4 eV from measured ones on average, and anion vacancies' 0.6 eV, and localised holes were up to 0.8 eV too deep; formation energies were 0.5 eV off for Schottky and Frenkel pairs, nearly all in halides, and a like calculation of neutral oxygen vacancies was 0.8 eV off."}, "notes": ["Charges from +1 to −3 were calculated, in a supercell of 72 atoms whose images lie 9.9 Å apart. There, at one mean-value k-point, away from Γ, VASP relaxed 58 defect structures with PBEsol, and then, with r²SCAN, the best at each charge that the defect held. A relaxation stops, often at its first step in the second functional, once it is predicted to gain under 4 meV more in the first or 8 meV in the second, and that gain is counted. One that runs out of steps may have up to 50 meV left. The size correction (after Kumagai and Oba) uses a static permittivity of 23 to 73 by axis.", "The remaining notes are on the crystal's structure and ground state.", "With spin–orbit coupling a gap in r²SCAN is usually too narrow, so it needn't be nearer the real one than the gap without."], "caution": "Some of these results are doubtful; see the notes after them.", "structure": {"cell": {"a": 6.744, "b": 7.206, "c": 8.301, "beta": 126.66}, "sites": [["Bi", "4e", 0.1971, 0.1323, 0.2824], ["As", "4e", 0.3137, 0.6636, 0.202], ["O", "4e", 0.1347, 0.6433, 0.6124], ["O", "4e", 0.1629, 0.5035, 0.2372], ["O", "4e", 0.3599, 0.6018, 0.0267], ["O", "4e", 0.3878, 0.2076, 0.1084]], "relaxed_in": "r²SCAN", "starting_structure": "a measured one from the Crystallography Open Database"}, "values": {"host_band_gap_eV": 4.82, "stable_charges": [1, -2, -3], "transition_levels": [{"charges": "+1/-2", "above_valence_band_eV": 1.32, "below_conduction_band_eV": 3.5}, {"charges": "-2/-3", "above_valence_band_eV": 1.36, "below_conduction_band_eV": 3.46, "kind": "hole localised at the defect"}], "formation_energy_with_fermi_level_at_valence_band_top_eV": {"+1": 3.72, "0": 5.69, "-1": 6.64, "-2": 7.7, "-3": 9.06}, "formation_energy_with_fermi_level_in_mid_gap_eV": 1.83, "growth_for_these_energies": {"favours_the_defect": "most", "chemical_potentials_from_elements_at_0_K_eV": {"Bi": -2.66}, "in_equilibrium_with": ["O₂ gas at 1000 K and 1 bar", "solid AsO₂ from the Materials Project"]}, "opposite_growth": {"chemical_potentials_from_elements_at_0_K_eV": {"Bi": -0.48}, "in_equilibrium_with": ["solid Bi₂₄O₃₃(AsO₄)₂ (structure by analogy)", "solid BiAsO₃ (structure by analogy)"], "adds_to_formation_energy_eV": 2.18}, "unpaired_electrons": {"+1": 2, "-2": 1, "-3": 0}, "capture_of_a_carrier": {"charge_before": -2, "captures": "electron", "zero_phonon_line_eV": 3.46, "relaxation_energy_eV": 1.35, "mean_phonon_energy_meV": 57, "huang_rhys_factor": null, "classical_barrier_to_nonradiative_capture_eV": 0.82, "emission_peak_if_radiative_eV": 2.1, "emission_width_at_300_K_eV": 0.73}}, "ground_state": {"method": "r²SCAN", "program": "our DFT code", "energy_above_hull_meV_per_atom": 0, "magnetic_order": "none"}, "notes_on_the_results": {"notes": ["Aligned by the mean electrostatic potential, HSE06's valence-band top lies 0.63 eV below r²SCAN's, and its conduction-band bottom 0.27 eV above r²SCAN's, whose gap is 3.92 eV with the supercell's settings. These values leave out spin–orbit coupling, which narrows the ground state's gap by 0.48 eV. Unless it is said below, a deep level stays put while those edges move, so its depth changes by that edge's shift.", "The level (+1/−2) takes more than one electron at once (negative U), and there the charge 0 lies 0.64 eV higher and −1 lies 0.27 eV higher. At the level (−2/−3) the hole is localised on a single O (one with 1 As and 1 Bi neighbours). Its energy is taken from the orbital that it empties, in the distorted cell with that orbital filled, since r²SCAN would spread it out, and moves with the valence-band top from r²SCAN to HSE06.", "At a charge of −3, its 8 nearest O (at first 2.32 to 2.69 Å away) move by 0.1 to 0.3 Å outwards. At a charge of +1, with two unpaired electrons and 98% of the atoms' spin on two O, one O atom nearby moves 1.5 Å towards the site, and then has 1 O at 1.22 Å. At a charge of −2 the defect has the localised hole. 81% of its orbital is on one O, with 6% on another O nearby. The first O's bond to As, of 1.66 Å, lengthens by 0.07 Å, and its bond to Bi, of 2.33 Å, lengthens by 0.50 Å. The O moves 0.28 Å relative to those neighbours.", "At a charge of −1 it or the atoms near it can rearrange, but the best such structure that was found misses being stable by 0.27 eV where it comes nearest: its 8 nearest O (at first 2.32 to 2.69 Å away) move by up to 0.5 Å outwards and 0.4 Å inwards, and two O have formed a bond of 1.46 Å.", "At a charge of −2 the defect can capture an electron from the conduction-band bottom, which frees 3.46 eV. The atoms then move, by 5.7 amu^½ Å in mass-weighted distance, and give 1.35 eV to phonons, so the emission peaks at 2.10 eV. Of that relaxation, 0.34 eV is the correction for the cell's size, mostly for the ions' polarisation beyond it. The motion and its forces are only those within the cell. By the forces that set off that motion, the phonons' mean energy is 57 meV, and so the Huang–Rhys factor is 24. That makes the band 0.65 eV wide at half its height in the cold, and 0.73 eV at 300 K. The two states' parabolas cross 0.82 eV up, which is the classical barrier to capture without light. Any error in HSE06's gap passes into these energies. Stiff modes rule the phonons' mean energy, and far softer ones the atoms' motion, so that Huang–Rhys factor can't be trusted. The electron is taken from its band's edge, though by this method it first traps itself in this crystal, by 0.97 eV, which would lower the zero-phonon line by as much. In our tests in GaN, this method's emission peaks were 0.15 to 0.9 eV too low.", "At a charge of +1 and −1 at least one starting structure didn't settle, or rearranged the whole cell, and is left out. At a charge of −1 or above, the vacancy's holes can bond the anions around it in many ways. So further starting structures brought those anions together, or moved one towards the empty site. The most promising new structures, if any, were also relaxed in r²SCAN, and count where it finds them clearly lower. A still lower one isn't ruled out.", "By this method a hole also traps itself in the perfect crystal, by 0.53 eV, so no more than the rest of its depth binds it to the defect.", "O₂ is taken as no richer than at 1000 K and 1 bar, and all else is at 0 K. With the Fermi level less than 1.80 eV below the conduction-band bottom its energy is below zero, so it would form until it had pushed the Fermi level back.", "The size correction reaches 1.5 eV, so the energy at a charge of −3 is less sure. Each charge's spin was chosen at a k-point that splits degenerate levels, and in PBEsol unless another came close there, so a higher one may be the true one. Only the nearest neighbours are listed, so longer bonds may be left out. In such a compound of Bi, HSE06's gap may be too wide as well as too narrow, and the levels' depths err with it. The edges' error also passes into the formation energies of charged states, and of those with a shallow or localised carrier.", "Another form of this crystal is 1 meV per atom lower, so this one may be unstable to a distortion that this supercell can't hold.", "The remaining notes are on the crystal's structure and ground state.", "Without spin–orbit coupling, a wide gap in r²SCAN of an oxide of Bi is typically within about 10% of the measured edge of absorption."]}, "run_times": {"this_property": ["Our DFT code, r²SCAN single point (24 atoms, 36 k-points): 14 s on 4 vCPUs (AMD EPYC).", "Our DFT code, HSE06 single point with band energies (24 atoms, 20 k-points, bands at 5 k-points): 2.2 min on 16 vCPUs (AMD EPYC).", "Our DFT code, r²SCAN single point with band energies (24 atoms, 60 k-points, bands at 4 k-points): 23 s on 4 vCPUs (AMD EPYC).", "Our DFT code, r²SCAN DFPT Γ-point phonons, permittivity and Born charges with their ground state (24 atoms, 36 k-points, further k-points of its own for the field's response): 76 s on 16 vCPUs (AMD EPYC).", "pydefect, finite-size charge corrections, 68 runs: 2 to 4 s each on 4 vCPUs, summing to 2.6 min.", "Its runs, timed or not, include those on the perfect crystal, and any on an element, but not those behind its hull of competing phases."]}}